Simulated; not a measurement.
{"formula": "Cd2GeSiAs4", "space_group": "I-4", "property": "point defect", "of": {"defect": "Si on Ge's site"}, "method": {"name": "HSE06 supercell at one k-point, with the atoms held where r²SCAN+rVV10 left them after a search in PBEsol, and corrected for its size", "program": "VASP 6.6.1, with our DFT code for the band gap and the permittivities, and pydefect 0.10.1 for the correction", "known_error": "This sort of defect wasn't checked systematically, but donors' levels deeper than 0.1 eV were 0.3 eV from measured ones on average, and anion vacancies' 0.5 eV."}, "notes": ["Charges from +2 to −2 were calculated, in a supercell of 48 atoms whose images lie 10.9 Å apart. There, at one mean-value k-point, away from Γ, VASP relaxed 17 defect structures with PBEsol, and then, with r²SCAN+rVV10, the best at each charge that the defect held. A relaxation stops, often at its first step in the second functional, once it is predicted to gain under 4 meV more in the first or 8 meV in the second, and that gain is counted. One that runs out of steps may have up to 50 meV left. The size correction (after Kumagai and Oba) uses a static permittivity of 14.9 to 15.0 by axis.", "VASP then ran HSE06 on one of the defect's structures and on the perfect cell, with the atoms held. Those are the states that were stable in r²SCAN or might become so, and the hybrid hasn't tested any other charge. The valence-band top is the perfect cell's highest level, moved by r²SCAN's step from its k-point to the true top, and the gap of 1.0 eV is HSE06's by our DFT code.", "An electron that might trap itself beside it wasn't sought. Only the nearest neighbours are listed, so longer bonds may be left out."], "caution": "The crystal's structure or ground state is in some doubt; see the notes after the results.", "values": {"host_band_gap_eV": 1.01, "stable_charges": [0], "transition_levels": []}, "structure": {"cell": {"a": 5.927, "c": 11.061}, "sites": [["Cd", "2a", 0, 0, 0], ["Cd", "2c", 0, 0.5, 0.25], ["Ge", "2b", 0, 0, 0.5], ["Si", "2d", 0, 0.5, 0.75], ["As", "8g", 0.2158, 0.2557, 0.6278]], "relaxed_in": "r²SCAN+rVV10", "starting_structure": "a calculated one from the Open Quantum Materials Database"}, "ground_state": {"method": "r²SCAN+rVV10", "program": "our DFT code", "energy_above_hull_meV_per_atom": 0, "magnetic_order": "none"}, "notes_on_the_results": {"notes": ["The defect is neutral at every Fermi level, with no level found in the gap. No positive state was found to be stable in the gap. No negative state was found to be stable in the gap.", "Counting from the valence-band top, the study from r²SCAN+rVV10's energies, in the same gap, has no level in the gap.", "At a charge of 0, it has 4 As at 2.36 Å, where Ge had 4 As at 2.44 Å.", "The remaining notes are on the crystal's structure and ground state.", "At its size, the gap in r²SCAN+rVV10 is typically 20 to 40% too narrow, by our tests, and can be under half the real one."]}, "run_times": {"this_property": ["Our DFT code, r²SCAN single point, 2 runs (8 atoms): 8 s (4×4×4 k-mesh) and 16 s (200 k-points) on 4 vCPUs (AMD EPYC).", "Our DFT code, r²SCAN single point with band energies, 3 runs (8 atoms): from 13 s (128 k-points, bands at 3 k-points) to 30 s (128 k-points, bands at 97 k-points) on 4 vCPUs (AMD EPYC), summing to 56 s.", "Our DFT code, HSE06 single point with band energies (8 atoms, 75 k-points, bands at 2 k-points): 71 s on 16 vCPUs (AMD EPYC).", "Our DFT code, r²SCAN DFPT Γ-point phonons, permittivity and Born charges with their ground state (8 atoms, 200 k-points, further k-points of its own for the field's response): 2.4 min on 16 vCPUs (AMD EPYC).", "pydefect, finite-size charge corrections, 14 runs: 2 to 3 s each on 4 vCPUs (AMD EPYC), summing to 37 s.", "Its runs, timed or not, include those on the perfect crystal, and the semilocal search for the defect's structures."]}}